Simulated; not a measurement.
{"formula": "Ir4Pt", "space_group": "I4/m", "property": "plasma frequency and Fermi velocity", "method": {"name": "r²SCAN", "program": "The DFT code and BoltzTraP2 26.3.1", "known_error": "In our tests on 28 metals, its plasma frequencies missed the measured ones by 13% in the median and were mostly too high, most of all in the magnets Fe and FeSn, at 1.7 and 2.6 times the measured."}, "notes": ["BoltzTraP2 interpolated the bands from 3162 irreducible k-points. The sums over the Fermi surface are at 300 K, without spin–orbit coupling. The plasma frequency is Drude's, unscreened. All electrons are taken to have one mean free path λ, which isn't calculated. Correlations that make electrons heavier are left out."], "structure": {"cell": {"a": 6.109, "c": 3.86}, "sites": [["Ir", "8h", 0.1974, 0.4024, 0], ["Pt", "2a", 0, 0, 0]], "relaxed_in": "r²SCAN", "starting_structure": "a calculated one from the Alexandria database"}, "values": {"plasma_frequency_eV": 7.76, "rms_fermi_velocity_1e5_m_per_s": 5.82, "resistivity_times_mean_free_path_1e-16_ohm_m2": 5.08, "lowest_plasma_frequency_eV": 7.7, "highest_plasma_frequency_eV": 7.87, "resistivity_times_mean_free_path_along_best_axis_1e-16_ohm_m2": 4.92, "resistivity_times_mean_free_path_along_worst_axis_1e-16_ohm_m2": 5.16}, "ground_state": {"method": "r²SCAN", "program": "dft", "energy_above_hull_meV_per_atom": 51, "magnetic_order": "none"}, "notes_on_the_results": {"notes": ["The plasma frequency is 7.70 eV in the ab plane and 7.87 along c, with a root mean square of 7.76. On their own k-mesh, these sums have 0.98 states per eV and atom at the Fermi level.", "The resistivity times λ is 5.16 × 10⁻¹⁶ Ω m² in the ab plane and 4.92 along c, with a harmonic mean of 5.08."]}, "run_times": {"this_property": ["r²SCAN single point with band energies, 5 runs (5 atoms, 640 k-points): from 14 s (bands at 168 k-points) to 21 s (bands at 320 k-points) on 4 vCPUs (AMD EPYC), summing to 95 s.", "r²SCAN single point with band energies, 3 runs (5 atoms, 640 k-points): from 9 s to 11 s (both of those: bands at 1,581 k-points) on 16 vCPUs (AMD EPYC), summing to 31 s.", "BoltzTraP2, band interpolation and Boltzmann transport, 4 runs (5 atoms, 8 bands): from 13 s (168 irreducible k-points) to 82 s (3,162 irreducible k-points) on 4 vCPUs (Intel Xeon), summing to 2.3 min.", "Together these used 24 vCPU-minutes."]}}